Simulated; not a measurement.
{"formula": "PuRh2", "space_group": "Fd-3m", "property": "a calculation that gave no result", "of": {"calculation": "a slab", "settings": {"faces": 3, "most_electrons": 2100, "hybrid_electrons": 1200, "states": true, "thickness": 12, "hybrid": false}, "face": "(1 0 0)", "cut": "1 of 3"}, "method": {"name": "a slab, for the crystal as relaxed in r²SCAN", "program": "dft"}, "notes": ["The remaining notes are on the crystal's structure and ground state.", "A partly filled 5f shell has several states in r²SCAN, and a calculation can end in one that is up to 0.1 eV per atom above the lowest, with another gap and another ranking of the magnetic orders. In our tests, r²SCAN's volumes for metals with moments on plutonium ran from 6% too small to 10% too large.", "The ground state's moments on plutonium are the spins alone, without the orbital moments that spin–orbit coupling brings. The real moments on plutonium, and their order, may be quite different, and in many such metals they vanish.", "DFT can miss strong correlation in the 5f bands of plutonium, so the real states at the Fermi level may be quite different.", "r²SCAN can give a metal moments that are too large, or that the real one lacks, and can choose the wrong order."], "caution": "The crystal's structure or ground state is in some doubt; see the notes after the results.", "structure": {"origin_choice": 2, "cell": {"a": 7.519}, "sites": [["Pu", "8a", 0.125, 0.125, 0.125], ["Rh", "16d", 0.5, 0.5, 0.5]], "relaxed_in": "r²SCAN", "starting_structure": "a measured one from the Crystallography Open Database"}, "ground_state": {"method": "r²SCAN", "program": "dft", "energy_above_hull_meV_per_atom": 0, "magnetic_order": "ferromagnetic", "kind_of_order_is_decided_in_this_method": false}, "notes_on_the_results": {"notes": ["The slab of (1 0 0) gave no values. A run needed more time or memory than it was given.", "The remaining notes are on the crystal's structure and ground state.", "The magnetic order is undecided, since an order that lay near or below parallel spins in rougher runs has no final run on this structure.", "A distortion to a lower symmetry shifts atoms by up to 0.03 Å, which is averaged out in the structure that is given.", "Spin–orbit coupling takes the ground state's density of states at the Fermi level from 1.13 to 1.44 per eV per atom. So large a change may come from a sharp peak, and is then unreliable."]}, "run_times": {"this_calculation": ["The learned potential PET-OMat, first guess at the structure, which DFT may not use (24 atoms): 9 s on 4 vCPUs (AMD EPYC).", "The learned potential PET-OMat, screening and relaxations of candidate slabs, 3 runs (at most 96 atoms): from 1.9 min (1 face) to 8.2 min (5 faces) on 16 vCPUs (AMD EPYC), summing to 14 min.", "r²SCAN relaxation in a fixed cell, with its SCF unconverged, 4 runs (72 atoms, 16 k-points, spin-polarised, cell with vacuum): 91 min to 3.8 h each on 32 vCPUs (Intel Xeon), summing to 12 h.", "r²SCAN relaxation in a fixed cell, with its SCF unconverged, 7 runs (spin-polarised, cell with vacuum): from 12 min (24 atoms, 35 k-points) to 3.4 h (48 atoms, 28 k-points) on 16 vCPUs, summing to 14 h.", "r²SCAN relaxation in a fixed cell, out of memory, 5 runs (spin-polarised, cell with vacuum): from 6 s (48 atoms, 28 k-points) to 10 s (72 atoms, 16 k-points) on 32 vCPUs (Intel Xeon), summing to 39 s.", "r²SCAN relaxation in a fixed cell, 2 runs (24 atoms, 35 k-points, spin-polarised, cell with vacuum, 8 steps): 52 to 71 min each on 16 vCPUs (Intel Xeon).", "r²SCAN relaxation in a fixed cell (24 atoms, 35 k-points, spin-polarised, cell with vacuum, 8 steps): 1.7 h on 32 vCPUs (Intel Xeon).", "r²SCAN single point, 2 runs (24 atoms, spin-polarised): 36 min (88 k-points, cell with vacuum) and 2.3 h (616 k-points) on 16 vCPUs (Intel Xeon).", "r²SCAN single point, 2 runs (24 atoms, 88 k-points, spin-polarised, cell with vacuum): 55 to 63 min each on 32 vCPUs (Intel Xeon).", "r²SCAN single point, with its SCF unconverged, 3 runs (24 atoms, spin-polarised): from 31 min (88 k-points, cell with vacuum) to 70 min (616 k-points) on 16 vCPUs (Intel Xeon), summing to 2.4 h.", "r²SCAN single point, out of memory (24 atoms, 616 k-points, spin-polarised): 3 s on 32 vCPUs (Intel Xeon).", "Together these used 853 vCPU-hours."]}}